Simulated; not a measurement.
{"formula": "C32H28Cl2CuN4O2", "space_group": "P-1", "property": "electric field gradients and quadrupole couplings", "method": {"name": "r²SCAN+rVV10", "program": "dft", "known_error": "In our tests on 74 crystals, none a known magnet or with a U, 83 quadrupole couplings lay typically 10% from the measured ones, but small ones can be far off, and in four salts with nearly degenerate d orbitals Fe's Mössbauer splittings were mostly 1.6 to 3 times too large."}, "notes": ["The gradients are for atoms at rest. Vzz is the tensor's principal value of largest size. A coupling is the size of eQVzz/h, for the isotope's tabulated quadrupole moment Q (Stone, IAEA, INDC(NDS)-0833, 2021). A site's number counts its element's sites in the structure's order.", "The gradients are those of the magnetic state, whose order, uneven filling of the orbitals or slight distortion can give a site a gradient or an asymmetry that the structure's symmetry forbids. Where it makes a site's atoms differ, the largest is given. An NQR line leaves out the hyperfine field of that order, which would split it.", "Our tests had no ²H, and no ¹⁴N in a molecule. Where water or a CH₃, NH₃ or NH₄ group turns, a measured coupling is an average, and can be far smaller.", "The remaining notes are on the crystal's structure and ground state.", "r²SCAN binds monovalent Cu in halides too weakly against divalent Cu and the metal, by 0.3 to 0.5 eV for each Cu atom in our tests against measurement. So it makes the real CuCl, CuBr and CuI unstable, and halides with less Cu too stable.", "Without a U, the gap in r²SCAN+rVV10 of a compound with moments on an open d shell can be several times too narrow.", "r²SCAN+rVV10 can choose the wrong magnetic order, or give one to a crystal that really has none."], "caution": "Some of these results are doubtful; see the notes after them.", "structure": {"cell": {"a": 8.703, "b": 8.943, "c": 9.635, "alpha": 75.11, "beta": 67.39, "gamma": 79.73}, "sites": [["N", "2i", 0.0983, 0.8233, 0.1261], ["N", "2i", 0.2016, 0.5333, 0.9148], ["H", "2i", 0.0586, 0.2451, 0.3524], ["H", "2i", 0.1011, 0.2689, 0.5881], ["H", "2i", 0.1449, 0.5463, 0.7226], ["H", "2i", 0.1882, 0.3522, 0.8197], ["H", "2i", 0.1873, 0.8736, 0.6224], ["H", "2i", 0.2618, 0.5628, 0.3478], ["H", "2i", 0.3532, 0.4704, 0.7069], ["H", "2i", 0.3464, 0.9519, 0.1297], ["H", "2i", 0.393, 0.2492, 0.9485], ["H", "2i", 0.3777, 0.1857, 0.4803], ["H", "2i", 0.3964, 0.9646, 0.3642], ["H", "2i", 0.4232, 0.7554, 0.6369], ["H", "2i", 0.4261, 0.371, 0.4728], ["H", "2i", 0.5009, 0.1587, 0.1625], ["Cu", "1a", 0, 0, 0], ["C", "2i", 0.0062, 0.7829, 0.4041], ["C", "2i", 0.0315, 0.795, 0.5344], ["C", "2i", 0.1194, 0.6725, 0.9444], ["C", "2i", 0.1208, 0.8399, 0.2596], ["C", "2i", 0.1451, 0.692, 0.0856], ["C", "2i", 0.1712, 0.8612, 0.5201], ["C", "2i", 0.2223, 0.4716, 0.7835], ["C", "2i", 0.2334, 0.5492, 0.1385], ["C", "2i", 0.2599, 0.9082, 0.2439], ["C", "2i", 0.2702, 0.4588, 0.0277], ["C", "2i", 0.2858, 0.9159, 0.3754], ["C", "2i", 0.2904, 0.4949, 0.2612], ["C", "2i", 0.3651, 0.3181, 0.0342], ["C", "2i", 0.3848, 0.3518, 0.2714], ["C", "2i", 0.4224, 0.2674, 0.1565], ["C", "2i", 0.4445, 0.2856, 0.4035], ["O", "2i", 0.0381, 0.764, 0.8756], ["Cl", "2i", 0.261, 0.0541, 0.8275]], "relaxed_in": "r²SCAN+rVV10", "starting_structure": "a measured one from the Crystallography Open Database"}, "values": {"sites": {"N1": {"Vzz_1e21_V_per_m2": -5.03, "asymmetry": 0.03, "isotope": "14N", "quadrupole_coupling_size_MHz": 2.48, "highest_NQR_line_MHz": 1.88}, "N2": {"Vzz_1e21_V_per_m2": -7.61, "asymmetry": 0.1, "isotope": "14N", "quadrupole_coupling_size_MHz": 3.76, "highest_NQR_line_MHz": 2.92}, "H1": {"Vzz_1e21_V_per_m2": 2.86, "asymmetry": 0.04, "isotope": "2H", "quadrupole_coupling_size_MHz": 0.198, "highest_NQR_line_MHz": 0.15}, "H2": {"Vzz_1e21_V_per_m2": 2.9, "asymmetry": 0.07, "isotope": "2H", "quadrupole_coupling_size_MHz": 0.201, "highest_NQR_line_MHz": 0.154}, "H3": {"Vzz_1e21_V_per_m2": 2.73, "asymmetry": 0.07, "isotope": "2H", "quadrupole_coupling_size_MHz": 0.189, "highest_NQR_line_MHz": 0.145}, "H4": {"Vzz_1e21_V_per_m2": 2.61, "asymmetry": 0.07, "isotope": "2H", "quadrupole_coupling_size_MHz": 0.18, "highest_NQR_line_MHz": 0.138}, "H5": {"Vzz_1e21_V_per_m2": 2.84, "asymmetry": 0.04, "isotope": "2H", "quadrupole_coupling_size_MHz": 0.196, "highest_NQR_line_MHz": 0.149}, "H6": {"Vzz_1e21_V_per_m2": 2.85, "asymmetry": 0.06, "isotope": "2H", "quadrupole_coupling_size_MHz": 0.197, "highest_NQR_line_MHz": 0.151}, "H7": {"Vzz_1e21_V_per_m2": 2.73, "asymmetry": 0.08, "isotope": "2H", "quadrupole_coupling_size_MHz": 0.189, "highest_NQR_line_MHz": 0.146}, "H8": {"Vzz_1e21_V_per_m2": 2.88, "asymmetry": 0.06, "isotope": "2H", "quadrupole_coupling_size_MHz": 0.199, "highest_NQR_line_MHz": 0.152}, "H9": {"Vzz_1e21_V_per_m2": 2.81, "asymmetry": 0.09, "isotope": "2H", "quadrupole_coupling_size_MHz": 0.194, "highest_NQR_line_MHz": 0.15}, "H10": {"Vzz_1e21_V_per_m2": 2.72, "asymmetry": 0.02, "isotope": "2H", "quadrupole_coupling_size_MHz": 0.188, "highest_NQR_line_MHz": 0.142}, "H11": {"Vzz_1e21_V_per_m2": 2.86, "asymmetry": 0.06, "isotope": "2H", "quadrupole_coupling_size_MHz": 0.198, "highest_NQR_line_MHz": 0.151}, "H12": {"Vzz_1e21_V_per_m2": 2.8, "asymmetry": 0.03, "isotope": "2H", "quadrupole_coupling_size_MHz": 0.194, "highest_NQR_line_MHz": 0.147}, "H13": {"Vzz_1e21_V_per_m2": 2.83, "asymmetry": 0.03, "isotope": "2H", "quadrupole_coupling_size_MHz": 0.196, "highest_NQR_line_MHz": 0.148}, "H14": {"Vzz_1e21_V_per_m2": 2.7, "asymmetry": 0.06, "isotope": "2H", "quadrupole_coupling_size_MHz": 0.186, "highest_NQR_line_MHz": 0.142}, "Cu": {"Vzz_1e21_V_per_m2": -10.1, "asymmetry": 0.06, "Vzz_axis": "at 89° to its shortest bond (to N)", "isotope": "63Cu", "quadrupole_coupling_size_MHz": 53.7, "highest_NQR_line_MHz": 26.9}, "C1": {"Vzz_1e21_V_per_m2": 2.4, "asymmetry": 0.32}, "C2": {"Vzz_1e21_V_per_m2": 3.16, "asymmetry": 0.09}, "C3": {"Vzz_1e21_V_per_m2": 2.95, "asymmetry": 0.55}, "C4": {"Vzz_1e21_V_per_m2": -2.77, "asymmetry": 0.32}, "C5": {"Vzz_1e21_V_per_m2": 3.05, "asymmetry": 0.21}, "C6": {"Vzz_1e21_V_per_m2": 3.17, "asymmetry": 0.04}, "C7": {"Vzz_1e21_V_per_m2": 3.59, "asymmetry": 0.18}, "C8": {"Vzz_1e21_V_per_m2": -1.21, "asymmetry": 0.95}, "C9": {"Vzz_1e21_V_per_m2": 2.5, "asymmetry": 0.29}, "C10": {"Vzz_1e21_V_per_m2": -3.17, "asymmetry": 0.2}, "C11": {"Vzz_1e21_V_per_m2": 3.13, "asymmetry": 0.12}, "C12": {"Vzz_1e21_V_per_m2": 2.96, "asymmetry": 0.19}, "C13": {"Vzz_1e21_V_per_m2": 2.4, "asymmetry": 0.23}, "C14": {"Vzz_1e21_V_per_m2": 2.51, "asymmetry": 0.25}, "C15": {"Vzz_1e21_V_per_m2": 3.55, "asymmetry": 0.09}, "C16": {"Vzz_1e21_V_per_m2": 0.77, "asymmetry": 0.24}, "O": {"Vzz_1e21_V_per_m2": -13.8, "asymmetry": 0.14, "isotope": "17O", "quadrupole_coupling_size_MHz": 8.54, "highest_NQR_line_MHz": 2.55}, "Cl": {"Vzz_1e21_V_per_m2": 12.9, "asymmetry": 0.09, "isotope": "35Cl", "quadrupole_coupling_size_MHz": 25.4, "highest_NQR_line_MHz": 12.7}}}, "ground_state": {"method": "r²SCAN+rVV10", "program": "dft", "energy_above_hull_meV_per_atom": 204, "magnetic_order": "ferromagnetic", "kind_of_order_is_decided_in_this_method": false}, "notes_on_the_results": {"notes": ["By Löwdin's projections, Cu's d orbitals hold 9.39 electrons, and dxy + dx²−y² − (dxz + dyz)/2 − dz² is −0.53, with z along the axis of Vzz. These counts move charge from anions to cations, so they compare only between sites with like neighbours, and to about 0.03 electron. A positive imbalance makes Vzz more positive, but uneven p orbitals, which aren't counted, often outweigh it.", "Where the asymmetry is near 1, Vzz's sign and axis say little.", "The remaining notes are on the crystal's structure and ground state.", "The magnetic order is undecided, since the lowest states are too close to rank with confidence. The spins lie 8.7 Å or more apart and hardly couple, so they would be paramagnetic at all but the lowest temperatures."]}, "run_times": {"this_property": ["r²SCAN+rVV10 single point with electric field gradients (69 atoms, 72 k-points, spin-polarised): 67 s on 16 vCPUs (AMD EPYC).", "r²SCAN+rVV10 single point (69 atoms, 72 k-points, spin-polarised): 88 s on 16 vCPUs (AMD EPYC).", "Together these used 41 vCPU-minutes."]}}